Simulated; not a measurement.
{"formula": "Li8Nb2O9", "space_group": "P-1", "property": "refractive index and optical absorption", "method": {"name": "r²SCAN by independent particles, moved to HSE06's gap, without excitons, local fields, phonons or spin–orbit coupling", "program": "dft", "known_error": "In our tests on 54 crystals with direct gaps over 1.2 eV, it missed the refractive index measured below the gap by 3% on average, while Abbe numbers were about a quarter too high, and absorption near the edge was often only half the measured."}, "notes": ["The onsets share the error of HSE06's gap. In our tests on 35 oxides of early transition metals to which it gave over 4 eV, HSE06's gap was always wider than the measured one, mostly an edge of absorption, by 1.0 eV on average.", "Coordinates of k are in the reciprocal axes of the conventional cell.", "The remaining notes are on the crystal's structure and ground state.", "In a wide-gap oxide of Ti, V, Nb, Ta, Mo or W, the gap in r²SCAN is typically 0 to 15% below the measured edge of absorption, by our tests."], "values": {"refractive_index_at_long_wavelengths": 1.93, "electronic_permittivity": 3.71, "refractive_index_at_589_nm": 1.97, "refractive_index_at_589_nm_by_polarisation": {"at 7° from c": 1.95, "at 10° from a": 1.97, "nearly perpendicular to the ac plane": 1.98}, "birefringence_at_long_wavelengths": 0.03, "birefringence_at_589_nm": 0.035, "abbe_number": 32, "onset_of_direct_absorption_at_1_per_μm_eV": 5.18, "onset_above_band_gap_eV": 0.24, "onset_of_direct_absorption_at_10_per_μm_eV": 5.55, "direct_absorption_at_589_nm_per_μm": 0, "efficiency_of_an_ideal_solar_cell_0.5_μm_thick_by_direct_absorption_percent": 0.0}, "structure": {"cell": {"a": 5.845, "b": 8.763, "c": 15.144, "alpha": 87.15, "beta": 79.16, "gamma": 70.65}, "sites": [["Li", "2i", 0.0216, 0.1257, 0.0429], ["Li", "2i", 0.0672, 0.6216, 0.462], ["Li", "2i", 0.0913, 0.8776, 0.7368], ["Li", "2i", 0.0957, 0.4083, 0.1429], ["Li", "2i", 0.1705, 0.6239, 0.2383], ["Li", "2i", 0.1751, 0.8702, 0.5372], ["Li", "2i", 0.2056, 0.3732, 0.9605], ["Li", "2i", 0.2445, 0.909, 0.3459], ["Li", "2i", 0.2856, 0.6274, 0.0498], ["Li", "2i", 0.2897, 0.3758, 0.7625], ["Li", "2i", 0.3297, 0.1289, 0.4456], ["Li", "2i", 0.3684, 0.8394, 0.1599], ["Li", "2i", 0.416, 0.3789, 0.5235], ["Li", "2i", 0.4395, 0.8771, 0.9781], ["Li", "2i", 0.4496, 0.1246, 0.261], ["Li", "2i", 0.4741, 0.6589, 0.6483], ["Nb", "2i", 0.0065, 0.3735, 0.3498], ["Nb", "2i", 0.1413, 0.1245, 0.8565], ["Nb", "2i", 0.2426, 0.1274, 0.6385], ["Nb", "2i", 0.3924, 0.6237, 0.8553], ["O", "2i", 0.0229, 0.3555, 0.8567], ["O", "2i", 0.0367, 0.1369, 0.5546], ["O", "2i", 0.0422, 0.8739, 0.2523], ["O", "2i", 0.1005, 0.6342, 0.9404], ["O", "2i", 0.1034, 0.3764, 0.6574], ["O", "2i", 0.1302, 0.1431, 0.3436], ["O", "2i", 0.1462, 0.8877, 0.0629], ["O", "2i", 0.193, 0.6235, 0.7494], ["O", "2i", 0.2053, 0.3842, 0.4365], ["O", "2i", 0.2638, 0.8731, 0.8429], ["O", "2i", 0.2775, 0.6142, 0.5593], ["O", "2i", 0.3094, 0.3725, 0.2471], ["O", "2i", 0.3401, 0.113, 0.9437], ["O", "2i", 0.359, 0.8961, 0.643], ["O", "2i", 0.4217, 0.364, 0.0563], ["O", "2i", 0.4238, 0.1251, 0.7506], ["O", "2i", 0.4747, 0.8575, 0.441], ["O", "2i", 0.4882, 0.6059, 0.1558]], "relaxed_in": "r²SCAN", "starting_structure": "a calculated one from the Materials Project"}, "ground_state": {"method": "r²SCAN", "program": "dft", "energy_above_hull_meV_per_atom": 0, "magnetic_order": "none"}, "notes_on_the_results": {"notes": ["Every transition is moved up by 1.07 eV, which makes the least direct gap 4.96 eV, as in HSE06. That is also its band gap, to within 0.02 eV.", "The transition across r²SCAN's least direct gap, at the zone-boundary point k = (0, 0.5, −0.5), is weak: its Kane energy 2|p|²/m is 0.01 eV, as a mean over polarisations. That is summed over the 2 transitions within about 0.03 eV of the lowest. The first transition at that point whose mean Kane energy is 1 eV or more lies 0.61 eV higher.", "Some polarisation reaches 1 per μm at 5.02 eV, and at 5.29 eV all of them do, a spread of 0.27 eV. The first polarisation lies at 11° from a and the last nearly perpendicular to the ab plane, 83° apart.", "Up to 12 eV, the mean ε₂, smoothed, has peaks of 7.0 at 6.7 eV and 5.0 at 9.9 eV."]}, "run_times": {"this_property": ["HSE06 single point with band energies (76 atoms, 12 k-points, bands at 7 k-points): 1.7 min on 32 vCPUs (AMD EPYC).", "r²SCAN single point with independent-particle optics, 2 runs (76 atoms, 30 k-points): 49 s (1 k-point for the optics, 153 empty bands) and 33 min (218 empty bands) on 16 vCPUs (AMD EPYC).", "Together these used 9.8 vCPU-hours."]}}